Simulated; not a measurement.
{"material": "amorphous SiO₂/largely crystalline HfO₂ with an oxide layer of 50% Ca and 50% La", "family": "dipole layers between amorphous silica and largely crystalline hafnia", "design": {"dopant": "Ca", "codopant": "La", "share": 50}, "added_cations_1e14_per_cm2": {"Ca": 3.63, "La": 3.63}, "method": "Learned potentials made this structure. NEP89 quenched the two films, and PET-MAD relaxed them, and then, with every mass set to 25 u, melted the middle of the stack at 5000 K, held it at 3200 K for 4.5 ps, cooled it to 1400 K in 9 ps and then to 100 K, and relaxed it. r²SCAN at 500 eV (PAW, Γ point, dipole correction) then relaxed it for up to 12 steps, towards 0.12 eV/Å. Atoms tagged 0 stayed where the potentials put them, and those tagged 2 moved as one body. The undoped stacks' and crystalline oxides' values were calculated beforehand in the DFT code, with the same PAW files. A threshold shift is the vacuum step of a blank, which is the same stack with a layer of HfO₂, less this stack's.", "check_against_measurements": "This method missed its check: for six elements, differences between mean shifts were 0.32 V off, where 0.25 was allowed and predicting no change gives 0.44. That supports a large change's direction, and not its size. The other quantities are unchecked. No measured shift was compared for Ca.", "limits": "There is no silicon channel, gate metal or fixed charge, and the layer was put at the interface by hand. The potentials have no explicit long-range electrostatics. PET-MAD's energies favour large dipoles more than r²SCAN's do, so it probably exaggerates differences between layers. The slab's free faces can set its gap. The melt's height is fixed by an assumed volume for each oxide, which the added thickness mostly repeats.", "note": "This is one small glass. Its step scatters from glass to glass by 0.6 to 1.2 V, depending on the layer, so only the mean of many is a prediction. A state's shares are as the DFT code divides it among the atoms, and another division would give other shares.", "zero_of_the_shifts": "The blank only adds HfO₂ to HfO₂, which should shift nothing, yet its vacuum step lies 0.26 ± 0.05 V from that of the stack with no layer, for an unknown cause. So the zero of these shifts is unsure by about that much, and those from the blank were mostly more negative than the measured ones.", "threshold_shift_of_all_cells_V": {"mean": -0.722, "standard_error": 0.076, "cells": 127, "mean_from_the_stack_with_no_layer": -0.454}, "r2SCAN": {"vacuum_step_hafnia_less_silica_eV": -1.505, "slab_gap_eV": 4.323, "highest_filled_state_shares": {"O": 0.95, "Si": 0.01, "Hf": 0.02, "La": 0.01, "Ca": 0.01}, "lowest_empty_state_shares": {"O": 0.42, "Si": 0.0, "Hf": 0.57, "La": 0.01, "Ca": 0.0}, "threshold_shift_V": -0.439, "largest_force_left_eV_per_angstrom": 0.107, "dopants": {"Ca": {"effective_coordination_number": 5.33, "oxygen_bond_angstrom": 2.351, "share_of_its_oxygens_on_Si": 0.63, "share_of_its_oxygens_on_Hf": 0.47}, "La": {"effective_coordination_number": 5.35, "oxygen_bond_angstrom": 2.444, "share_of_its_oxygens_on_Si": 0.5, "share_of_its_oxygens_on_Hf": 0.68}}, "Si_O_Si_bridges": 40, "oxygens_on_one_Si": 16, "O_O_bonds": 0}, "structure_from_the_learned_potentials": {"cell_angstrom": [10.5, 10.5, 29.0], "elements": "O O O O O Si Si O Si Si Si Si O O O O O O Si O O O Si O Si Si O Si Si O O O O O O Si O O O O Si O O O O Si Si Si O O O Si Si Si O O O O O O O Si O O O Si O O Si Si O O Hf Hf O Hf Hf O Hf O O O O O Hf O O O O Hf O O Hf Hf Hf Hf Hf O Hf O O Hf Hf O O O O O O O O Hf O O Hf O Hf O O O O O Hf O O Hf O O O O O Hf O O O O Hf O Hf O O O Hf O O La O La O O Ca O O O La Ca O La Ca Ca O O", "tags": "111000101010110100111100010011000101110011101011010100111101110001110000212121122211121111122121111122212111222222222221211111122122211121121222111111111111111111", "positions_angstrom": [[7.251, 0.782, 9.648], [1.136, 7.923, 9.592], [2.092, 7.797, 13.075], [3.056, 2.138, 5.292], [9.836, 2.84, 7.584], [6.588, 8.017, 8.541], [0.505, 7.757, 13.455], [6.633, 6.939, 7.337], [2.705, 8.234, 9.316], [5.746, 5.693, 6.849], [2.107, 4.594, 12.05], [9.728, 3.36, 6.03], [9.166, 9.728, 10.476], [4.239, 1.785, 13.664], [7.892, 8.933, 8.387], [2.541, 1.227, 11.514], [4.562, 0.267, 6.459], [6.863, 2.815, 7.524], [8.863, 6.421, 11.911], [1.042, 3.397, 11.63], [7.303, 2.427, 11.853], [6.374, 7.238, 9.912], [1.737, 2.535, 6.125], [1.404, 1.349, 7.201], [3.181, 6.99, 6.705], [0.574, 6.424, 9.922], [0.522, 5.616, 8.534], [4.098, 9.515, 7.326], [8.76, 9.256, 11.941], [3.76, 9.81, 12.824], [2.936, 9.624, 8.477], [5.341, 8.984, 8.215], [10.031, 4.957, 6.155], [10.489, 1.25, 12.434], [1.696, 6.51, 6.303], [1.026, 1.784, 11.308], [3.44, 8.184, 10.747], [1.942, 4.71, 13.698], [3.284, 7.019, 8.339], [5.412, 4.876, 8.21], [3.88, 0.888, 12.381], [0.544, 1.621, 9.74], [7.885, 5.202, 12.142], [1.871, 3.975, 6.894], [3.646, 4.484, 11.677], [6.883, 3.196, 5.93], [1.274, 4.195, 15.154], [4.388, 9.971, 16.311], [3.531, 8.483, 6.203], [10.128, 6.476, 12.968], [0.426, 2.668, 5.17], [3.531, 8.267, 12.376], [5.512, 3.273, 8.325], [0.095, 1.511, 8.157], [10.227, 3.862, 14.952], [9.545, 6.495, 10.442], [1.508, 5.804, 11.09], [2.109, 2.858, 15.741], [6.562, 4.777, 5.8], [5.229, 0.873, 11.419], [7.872, 10.238, 12.827], [8.412, 10.254, 9.133], [9.449, 0.382, 8.059], [4.343, 6.039, 6.124], [8.344, 2.953, 5.322], [6.444, 1.725, 10.723], [5.675, 2.93, 9.876], [0.431, 7.902, 15.052], [0.892, 5.282, 6.995], [4.426, 1.811, 6.082], [4.299, 2.592, 7.506], [5.72, 2.302, 5.234], [7.417, 1.836, 23.4], [0.66, 2.347, 19.887], [2.164, 0.692, 23.82], [1.474, 1.261, 17.057], [3.916, 1.842, 23.4], [5.83, 7.19, 19.621], [9.631, 0.286, 14.179], [2.161, 5.946, 23.828], [0.413, 3.096, 21.821], [9.164, 8.386, 23.769], [5.512, 4.404, 20.199], [8.607, 9.438, 15.211], [3.853, 2.885, 19.686], [5.668, 0.692, 23.823], [5.287, 5.871, 16.532], [9.083, 5.852, 17.001], [7.919, 8.599, 17.806], [5.928, 0.637, 18.515], [2.24, 9.2, 20.104], [0.411, 5.621, 22.013], [3.911, 7.096, 23.398], [5.049, 5.64, 18.517], [9.164, 9.753, 22.291], [7.195, 5.348, 16.217], [7.736, 8.091, 19.704], [5.811, 9.723, 20.092], [7.289, 3.301, 19.638], [9.448, 7.117, 19.723], [9.161, 5.944, 23.831], [0.413, 1.839, 23.401], [5.665, 9.757, 22.295], [7.57, 1.835, 18.249], [5.663, 5.948, 23.827], [3.415, 6.98, 18.523], [0.064, 0.846, 15.863], [1.954, 4.076, 20.136], [7.416, 0.371, 22.003], [5.663, 3.134, 23.775], [9.164, 3.13, 23.783], [2.163, 9.76, 22.291], [2.16, 8.387, 23.764], [0.413, 8.347, 21.811], [7.414, 7.093, 23.4], [0.413, 0.374, 22.005], [9.163, 4.503, 22.308], [7.423, 3.094, 21.822], [5.66, 8.388, 23.77], [4.774, 7.334, 12.792], [3.914, 8.348, 21.811], [0.474, 0.391, 18.678], [0.317, 8.992, 19.466], [3.823, 4.133, 18.099], [4.285, 1.692, 17.979], [9.137, 7.892, 16.358], [0.497, 7.985, 17.726], [7.418, 8.343, 21.813], [3.913, 5.62, 22.015], [8.016, 7.816, 12.104], [3.917, 0.374, 22.007], [5.664, 4.508, 22.305], [2.165, 3.133, 23.775], [6.771, 3.605, 15.423], [8.535, 1.817, 14.429], [4.505, 8.65, 15.413], [0.412, 7.095, 23.397], [0.458, 2.934, 17.986], [4.129, 8.493, 19.642], [9.162, 0.687, 23.821], [6.963, 4.686, 18.178], [7.416, 5.62, 22.014], [2.161, 4.506, 22.304], [3.915, 3.096, 21.818], [9.229, 3.874, 20.046], [2.552, 7.436, 16.247], [5.578, 0.569, 16.073], [0.214, 5.456, 18.565], [7.697, 6.962, 15.169], [1.607, 5.374, 16.25], [6.457, 8.434, 14.135], [9.037, 9.666, 20.206], [5.716, 1.917, 20.018], [2.406, 1.539, 19.891], [5.569, 5.63, 11.212], [6.519, 1.471, 13.765], [10.219, 9.063, 12.771], [4.478, 2.994, 15.997], [8.979, 2.576, 16.445], [9.193, 3.36, 12.899], [4.608, 9.501, 17.9], [2.82, 10.449, 16.305]]}, "structure_after_r2SCAN": {"cell_angstrom": [10.5, 10.5, 29.0], "elements": "O O O O O Si Si O Si Si Si Si O O O O O O Si O O O Si O Si Si O Si Si O O O O O O Si O O O O Si O O O O Si Si Si O O O Si Si Si O O O O O O O Si O O O Si O O Si Si O O Hf Hf O Hf Hf O Hf O O O O O Hf O O O O Hf O O Hf Hf Hf Hf Hf O Hf O O Hf Hf O O O O O O O O Hf O O Hf O Hf O O O O O Hf O O Hf O O O O O Hf O O O O Hf O Hf O O O Hf O O La O La O O Ca O O O La Ca O La Ca Ca O O", "tags": "111000101010110100111100010011000101110011101011010100111101110001110000212121122211121111122121111122212111222222222221211111122122211121121222111111111111111111", "positions_angstrom": [[7.263, 0.788, 9.61], [1.127, 7.949, 9.562], [2.185, 7.832, 13.062], [3.056, 2.138, 5.292], [9.836, 2.84, 7.584], [6.588, 8.017, 8.541], [0.58, 7.848, 13.352], [6.633, 6.939, 7.337], [2.7, 8.239, 9.299], [5.746, 5.693, 6.849], [2.185, 4.64, 11.967], [9.728, 3.36, 6.03], [9.232, 9.763, 10.418], [4.289, 1.864, 13.573], [7.892, 8.933, 8.387], [2.626, 1.27, 11.425], [4.562, 0.267, 6.459], [6.863, 2.815, 7.524], [8.922, 6.483, 11.905], [1.13, 3.444, 11.551], [7.357, 2.495, 11.769], [6.4, 7.251, 9.919], [1.737, 2.535, 6.125], [1.404, 1.349, 7.201], [3.181, 6.99, 6.705], [0.592, 6.447, 9.898], [0.522, 5.616, 8.534], [4.098, 9.515, 7.326], [8.831, 9.334, 11.891], [3.802, 9.855, 12.771], [2.936, 9.624, 8.477], [5.341, 8.984, 8.215], [10.031, 4.957, 6.155], [10.59, 1.304, 12.382], [1.696, 6.51, 6.303], [1.113, 1.83, 11.252], [3.448, 8.231, 10.712], [2.05, 4.788, 13.608], [3.284, 7.019, 8.339], [5.412, 4.876, 8.21], [3.944, 0.924, 12.317], [0.574, 1.651, 9.715], [7.956, 5.264, 12.178], [1.871, 3.975, 6.894], [3.722, 4.498, 11.603], [6.883, 3.196, 5.93], [1.3, 4.317, 15.028], [4.423, 10.098, 16.068], [3.531, 8.483, 6.203], [10.219, 6.551, 12.913], [0.426, 2.668, 5.17], [3.607, 8.307, 12.322], [5.512, 3.273, 8.325], [0.095, 1.511, 8.157], [10.271, 3.964, 14.778], [9.57, 6.491, 10.422], [1.576, 5.859, 11.039], [2.149, 3.004, 15.64], [6.562, 4.777, 5.8], [5.307, 0.863, 11.394], [7.928, 10.32, 12.733], [8.416, 10.254, 9.113], [9.449, 0.382, 8.059], [4.343, 6.039, 6.124], [8.344, 2.953, 5.322], [6.488, 1.736, 10.687], [5.666, 2.921, 9.867], [0.463, 8.071, 14.931], [0.892, 5.282, 6.995], [4.426, 1.811, 6.082], [4.299, 2.592, 7.506], [5.72, 2.302, 5.234], [7.379, 1.988, 23.121], [0.514, 2.48, 19.595], [2.126, 0.844, 23.54], [1.703, 1.439, 16.997], [3.878, 1.995, 23.121], [5.806, 7.343, 19.358], [9.808, 0.358, 14.149], [2.123, 6.098, 23.548], [0.375, 3.248, 21.542], [9.126, 8.538, 23.49], [5.497, 4.588, 19.914], [8.672, 9.553, 15.092], [3.8, 3.093, 19.37], [5.63, 0.844, 23.544], [5.342, 5.912, 16.2], [9.111, 5.931, 16.792], [7.877, 8.694, 17.566], [5.892, 0.8, 18.235], [2.212, 9.386, 19.825], [0.373, 5.773, 21.734], [3.874, 7.248, 23.118], [5.09, 5.809, 18.203], [9.126, 9.906, 22.012], [7.281, 5.413, 15.916], [7.718, 8.21, 19.456], [5.764, 9.892, 19.836], [7.248, 3.44, 19.368], [9.419, 7.244, 19.488], [9.124, 6.096, 23.551], [0.375, 1.991, 23.121], [5.627, 9.909, 22.015], [7.56, 1.962, 18.019], [5.626, 6.1, 23.548], [3.43, 7.14, 18.231], [0.261, 0.951, 15.777], [1.939, 4.21, 19.897], [7.378, 0.523, 21.723], [5.625, 3.286, 23.495], [9.127, 3.283, 23.504], [2.125, 9.912, 22.012], [2.122, 8.539, 23.484], [0.375, 8.499, 21.531], [7.376, 7.245, 23.12], [0.375, 0.526, 21.726], [9.125, 4.655, 22.029], [7.385, 3.246, 21.542], [5.622, 8.54, 23.49], [4.85, 7.368, 12.706], [3.876, 8.5, 21.532], [0.318, 0.584, 18.504], [0.274, 9.172, 19.22], [3.802, 4.358, 17.836], [4.252, 1.899, 17.623], [9.16, 7.981, 16.193], [0.491, 8.128, 17.528], [7.38, 8.495, 21.534], [3.875, 5.772, 21.735], [8.102, 7.887, 12.066], [3.879, 0.526, 21.728], [5.626, 4.66, 22.026], [2.128, 3.285, 23.496], [6.82, 3.7, 15.07], [8.663, 1.849, 14.344], [4.586, 8.75, 15.225], [0.374, 7.247, 23.118], [0.406, 3.13, 17.747], [4.116, 8.638, 19.38], [9.124, 0.839, 23.542], [6.96, 4.784, 17.882], [7.378, 5.772, 21.734], [2.123, 4.658, 22.024], [3.878, 3.248, 21.539], [9.212, 3.961, 19.774], [2.586, 7.609, 16.002], [5.644, 0.667, 15.88], [0.293, 5.61, 18.339], [7.767, 7.062, 14.939], [1.588, 5.532, 16.086], [6.529, 8.559, 13.958], [8.973, 9.802, 19.948], [5.637, 2.093, 19.713], [2.323, 1.746, 19.214], [5.681, 5.595, 11.214], [6.628, 1.547, 13.726], [10.321, 9.144, 12.656], [4.517, 3.258, 15.681], [9.122, 2.62, 16.336], [9.254, 3.377, 12.787], [4.591, 9.668, 17.671], [2.845, 10.524, 16.053]]}, "run_times": ["melt and quench of 2 cells with the learned potential PET-MAD, 64 runs (162 atoms): 2,109 to 5,651 s each on 4 vCPUs (AMD EPYC, Intel Xeon).", "r²SCAN relaxation, 128 runs (162 atoms): 99 to 1,797 s each on 16 vCPUs (AMD EPYC, Intel Xeon).", "HSE06 single point, 4 runs (162 atoms): 420 to 709 s each on 16 vCPUs (AMD EPYC)."]}